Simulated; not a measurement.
{"formula": "ZnTiO3", "space_group": "R3c", "property": "point defect", "of": {"defect": "interstitial Zn"}, "method": {"name": "HSE06 supercell at one k-point, with the atoms held where r²SCAN left them after a search in PBEsol, and corrected for its size", "program": "VASP 6.6.1, with our DFT code for the band gap and the permittivities, and pydefect 0.10.1 for the correction", "known_error": "This sort of defect wasn't checked systematically, but donors' levels deeper than 0.1 eV were 0.3 eV from measured ones on average, and anion vacancies' 0.5 eV."}, "notes": ["Charges from +2 to 0 were calculated, in a supercell of 80 atoms whose images lie 10.2 Å apart. There, at one mean-value k-point, away from Γ, VASP relaxed six defect structures with PBEsol, and then, with r²SCAN, the best at each charge that the defect held. A relaxation stops, often at its first step in the second functional, once it is predicted to gain under 4 meV more in the first or 8 meV in the second, and that gain is counted. One that runs out of steps may have up to 50 meV left. The size correction (after Kumagai and Oba) uses a static permittivity of 28 to 37 by axis.", "Each charge's spin was chosen in PBEsol, at a k-point that splits degenerate levels, so a higher one may be the true one. Only its likeliest places were calculated, so a lower one may have been missed. Only the nearest neighbours are listed, so longer bonds may be left out.", "In such a compound of Ti, HSE06's gap may be too wide as well as too narrow, and the levels' depths err with it.", "The remaining notes are on the crystal's structure and ground state.", "A real form can lie above another if it is made at high pressure or temperature. DFT can also misrank two forms, as r²SCAN puts rutile above anatase, and hcp Co above bcc.", "In a wide-gap oxide of Ti, V, Nb, Ta, Mo or W, the gap in r²SCAN is typically 0 to 15% below the measured edge of absorption, by our tests."], "caution": "Some of these results are doubtful; see the notes after them.", "structure": {"cell": {"a": 5.083, "c": 13.752}, "sites": [["Zn", "6a", 0, 0, 0], ["Ti", "6a", 0, 0, 0.2204], ["O", "18b", 0.0429, 0.3434, 0.2829]], "relaxed_in": "r²SCAN", "starting_structure": "a calculated one from the Materials Project"}, "values": {"host_band_gap_eV": 4.57, "stable_charges": [2, 1, 0], "further_charges_may_be_stable": true, "transition_levels": [{"charges": "+2/+1", "above_valence_band_eV": 3.6, "below_conduction_band_eV": 0.97}, {"charges": "+1/0", "above_valence_band_eV": null, "below_conduction_band_eV": null}]}, "ground_state": {"method": "r²SCAN", "program": "our DFT code", "energy_above_hull_meV_per_atom": 35, "magnetic_order": "none"}, "notes_on_the_results": {"notes": ["VASP then ran HSE06 on two of the defect's structures and on the perfect cell, with the atoms held. Those are the states that were stable in r²SCAN or might become so, and the hybrid hasn't tested any other charge. The valence-band top is the perfect cell's highest level, moved by r²SCAN's step from its k-point to the true top, and the gap of 4.6 eV is HSE06's by our DFT code.", "As the Fermi level rises through the gap, the defect's charge goes from +2 to +1, then 0. (+2/+1) lies 3.60 eV above the valence-band top and 0.97 eV below the conduction-band bottom. (+1/0) isn't settled: at a charge of 0, a further electron may well be held like the one before it, but this method can't show by how much. It isn't known whether the defect can turn negative.", "Counting from the valence-band top, the study from r²SCAN's energies, in the same gap, has (+2/+1) at 3.76 eV; (+1/0) not settled. That study's energy at a charge of +1 isn't plain r²SCAN's, whose self-interaction tends to spread a carrier. The trapped electron's energy is taken from its orbital, as calculated in the same structure without that carrier.", "At a charge of +2, it has 6 O at 2.05 to 2.11 Å and 1 Zn at 2.30 Å. At a charge of +1, with one unpaired electron and 79% of the atoms' spin on one Ti, it has 6 O at 2.05 to 2.11 Å, 1 Zn at 2.31 Å and 1 Ti at 2.48 Å.", "With self-interaction taken out, the study in r²SCAN traps an electron 0.81 eV from the conduction-band bottom, at a charge of +1. Methods can differ by half an eV or more on such a carrier, even on one structure.", "The remaining notes are on the crystal's structure and ground state.", "Another structure of this formula, one from the Materials Project in space group R-3, lies 26 meV per atom below the crystal."]}, "run_times": {"this_property": ["Our DFT code, r²SCAN single point (10 atoms, 108 k-points): 6 s on 4 vCPUs (Intel Xeon 6975P-C).", "Our DFT code, HSE06 single point with band energies (10 atoms, 4×4×4 k-mesh, bands at 2 k-points): 19 s on 16 vCPUs (AMD EPYC).", "Our DFT code, r²SCAN single point with band energies (10 atoms, 6×6×6 k-mesh, bands at 4 k-points): 11 s on 4 vCPUs (AMD EPYC).", "Our DFT code, r²SCAN DFPT Γ-point phonons, permittivity and Born charges with their ground state (10 atoms, 108 k-points, further k-points of its own for the field's response): 24 s on 4 vCPUs (AMD EPYC 9R45).", "pydefect, finite-size charge corrections, 14 runs: 2 to 3 s each on 4 vCPUs, summing to 30 s.", "Its runs, timed or not, include those on the perfect crystal, and the semilocal search for the defect's structures."]}}